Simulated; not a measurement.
{"material": "amorphous SiO₂/largely crystalline HfO₂ with an oxide layer of 75% Pb and 25% Th", "family": "dipole layers between amorphous silica and largely crystalline hafnia", "design": {"dopant": "Pb", "codopant": "Th", "share": 25}, "added_cations_1e14_per_cm2": {"Pb": 5.44, "Th": 1.81}, "method": "Learned potentials made this structure. NEP89 quenched the two films, and PET-MAD relaxed them, and then, with every mass set to 25 u, melted the middle of the stack at 5000 K, held it at 3200 K for 4.5 ps, cooled it to 1400 K in 9 ps and then to 100 K, and relaxed it. r²SCAN at 500 eV (PAW, Γ point, dipole correction) then relaxed it for up to 12 steps, towards 0.12 eV/Å. Atoms tagged 0 stayed where the potentials put them, and those tagged 2 moved as one body. The undoped stacks' and crystalline oxides' values were calculated beforehand in the DFT code, with the same PAW files. A threshold shift is the vacuum step of a blank, which is the same stack with a layer of HfO₂, less this stack's.", "check_against_measurements": "This method missed its check: for six elements, differences between mean shifts were 0.32 V off, where 0.25 was allowed and predicting no change gives 0.44. That supports a large change's direction, and not its size. The other quantities are unchecked. No measured shift was compared for Pb. No measured shift was compared for Th.", "limits": "There is no silicon channel, gate metal or fixed charge, and the layer was put at the interface by hand. The potentials have no explicit long-range electrostatics. PET-MAD's energies favour large dipoles more than r²SCAN's do, so it probably exaggerates differences between layers. The slab's free faces can set its gap. The melt's height is fixed by an assumed volume for each oxide, which the added thickness mostly repeats.", "note": "This is one small glass. Its step scatters from glass to glass by 0.6 to 1.2 V, depending on the layer, so only the mean of many is a prediction. A state's shares are as the DFT code divides it among the atoms, and another division would give other shares.", "zero_of_the_shifts": "The blank only adds HfO₂ to HfO₂, which should shift nothing, yet its vacuum step lies 0.26 ± 0.05 V from that of the stack with no layer, for an unknown cause. So the zero of these shifts is unsure by about that much, and those from the blank were mostly more negative than the measured ones.", "threshold_shift_of_all_cells_V": {"mean": -0.705, "standard_error": 0.078, "cells": 128, "mean_from_the_stack_with_no_layer": -0.44}, "r2SCAN": {"vacuum_step_hafnia_less_silica_eV": -0.129, "slab_gap_eV": 3.715, "highest_filled_state_shares": {"O": 0.95, "Si": 0.0, "Hf": 0.05, "Pb": 0.0, "Th": 0.0}, "lowest_empty_state_shares": {"O": 0.38, "Si": 0.02, "Hf": 0.07, "Pb": 0.42, "Th": 0.11}, "threshold_shift_V": -0.878, "largest_force_left_eV_per_angstrom": 0.107, "dopants": {"Pb": {"effective_coordination_number": 3.61, "oxygen_bond_angstrom": 2.371, "share_of_its_oxygens_on_Si": 0.24, "share_of_its_oxygens_on_Hf": 0.71}, "Th": {"effective_coordination_number": 5.18, "oxygen_bond_angstrom": 2.309, "share_of_its_oxygens_on_Si": 0.17, "share_of_its_oxygens_on_Hf": 0.75}}, "Si_O_Si_bridges": 45, "oxygens_on_one_Si": 6, "O_O_bonds": 0}, "structure_from_the_learned_potentials": {"cell_angstrom": [10.5, 10.5, 30.0], "elements": "O Si O Si O O O O O O Si O Si O O O O Si O Si O O O Si O O Si O O O O Si Si Si O O Si O Si O O O O O O O Si Si Si O Si O Si Si O Si O O O O Si O Si Si O O O O O O Si O O Hf O O Hf Hf Hf Hf O Hf O O Hf O Hf Hf Hf Hf O Hf O O O Hf O O Hf Hf O O O O O O O O O O O Hf Hf O O O O O Hf O Hf Hf O Hf Hf O O O Hf O O O O O O O Hf O O O O O O O O O O Pb Th O Pb Pb Pb O Pb O O O O O Th Pb", "tags": "011100111010010010100100011001100000111000110001110100000111101111111011211212222112122221111221122112222122121211212221211211122221121111121211111111111111111111", "positions_angstrom": [[3.092, 1.121, 7.743], [10.427, 6.82, 12.299], [5.434, 5.857, 9.789], [5.741, 9.596, 10.778], [2.183, 6.984, 5.951], [3.866, 6.94, 7.992], [1.708, 2.3, 9.62], [10.349, 7.06, 10.683], [2.89, 0.115, 12.226], [9.058, 6.115, 8.661], [3.438, 10.2, 10.767], [5.565, 9.463, 7.584], [1.804, 0.98, 8.708], [9.473, 5.528, 12.628], [3.583, 2.873, 5.928], [0.832, 9.074, 6.59], [9.809, 2.803, 10.474], [8.568, 6.41, 7.15], [2.214, 10.264, 9.721], [7.041, 9.083, 8.146], [3.903, 4.361, 8.226], [6.352, 9.6, 12.285], [1.005, 6.893, 8.263], [4.42, 4.039, 6.711], [9.868, 6.897, 6.261], [6.828, 5.95, 12.082], [6.73, 2.659, 12.03], [9.535, 0.22, 5.582], [8.294, 2.97, 8.211], [2.408, 1.295, 14.605], [4.28, 8.751, 10.798], [8.001, 0.454, 6.114], [0.483, 0.132, 6.316], [3.167, 1.306, 6.137], [6.786, 10.088, 5.377], [8.024, 4.979, 6.528], [2.468, 5.222, 11.895], [7.606, 5.646, 14.549], [7.951, 5.205, 13.065], [7.524, 7.674, 7.392], [7.779, 2.079, 5.936], [0.487, 0.898, 7.763], [6.87, 9.053, 9.76], [7.778, 3.588, 12.872], [7.997, 10.326, 7.644], [5.934, 3.531, 6.918], [3.774, 6.914, 6.348], [8.339, 3.036, 9.829], [0.801, 3.406, 10.337], [0.608, 4.733, 9.467], [7.532, 3.424, 6.86], [3.66, 5.184, 12.978], [3.947, 5.738, 9.099], [5.308, 9.598, 5.987], [4.627, 8.132, 5.636], [0.841, 7.464, 6.739], [4.285, 0.281, 5.57], [7.444, 1.982, 10.715], [6.185, 1.58, 13.069], [1.485, 6.364, 12.518], [3.073, 0.054, 13.851], [4.343, 5.45, 5.883], [0.01, 6.219, 9.328], [6.33, 5.034, 10.823], [7.703, 4.494, 10.156], [7.238, 10.194, 14.748], [1.598, 3.839, 11.7], [2.963, 5.716, 10.394], [10.016, 8.04, 13.2], [1.712, 0.873, 5.505], [6.178, 0.061, 13.618], [4.879, 0.482, 10.451], [3.746, 3.105, 22.617], [6.205, 8.227, 19.359], [7.634, 6.666, 18.922], [8.946, 8.351, 24.571], [0.24, 7.753, 17.59], [10.243, 3.1, 24.199], [2.332, 8.353, 23.098], [4.995, 3.101, 24.201], [6.467, 10.101, 22.809], [6.322, 1.352, 19.303], [7.737, 8.413, 20.94], [8.996, 6.6, 22.614], [8.94, 10.027, 20.447], [8.946, 1.353, 24.571], [10.243, 6.6, 24.199], [10.244, 10.1, 24.2], [7.58, 1.351, 23.096], [1.193, 4.695, 18.006], [1.019, 2.275, 17.287], [3.516, 3.073, 20.463], [5.451, 9.988, 20.174], [8.995, 10.1, 22.614], [3.697, 8.354, 24.575], [0.427, 0.499, 18.029], [10.265, 9.073, 19.153], [3.697, 4.857, 24.575], [2.331, 4.854, 23.1], [3.234, 6.716, 20.299], [9.035, 8.329, 16.504], [0.887, 4.851, 24.622], [3.697, 1.354, 24.574], [8.947, 4.852, 24.572], [1.218, 6.603, 22.81], [1.602, 6.416, 19.066], [8.997, 3.101, 22.613], [6.14, 8.35, 24.619], [7.752, 1.264, 20.962], [6.468, 3.1, 22.81], [4.029, 8.234, 18.897], [4.994, 10.1, 24.2], [7.573, 10.14, 16.786], [10.482, 4.043, 19.503], [6.139, 1.35, 24.622], [4.291, 1.47, 19.269], [1.218, 3.101, 22.812], [1.218, 10.103, 22.811], [7.581, 4.851, 23.096], [6.216, 1.004, 17.343], [2.33, 1.352, 23.1], [6.542, 4.842, 19.37], [2.431, 10.42, 18.443], [7.58, 8.351, 23.096], [3.446, 10.169, 20.21], [9.305, 0.58, 16.851], [7.682, 2.986, 18.973], [3.746, 10.102, 22.616], [4.994, 6.6, 24.2], [6.467, 6.6, 22.809], [3.746, 6.604, 22.615], [2.681, 4.875, 21.021], [9.99, 5.863, 17.311], [0.889, 8.351, 24.623], [7.99, 4.752, 20.909], [5.266, 6.375, 20.017], [9.087, 2.954, 20.377], [10.095, 1.176, 19.81], [5.459, 3.379, 20.223], [0.889, 1.35, 24.623], [6.32, 8.442, 17.313], [6.139, 4.85, 24.621], [2.508, 8.443, 20.991], [6.219, 4.963, 17.411], [4.491, 6.976, 15.458], [2.512, 9.123, 14.387], [1.959, 7.113, 16.725], [3.43, 2.012, 17.214], [7.651, 6.467, 16.591], [2.513, 1.355, 21.007], [0.764, 2.85, 15.06], [4.201, 4.756, 15.366], [10.405, 9.675, 14.587], [2.03, 4.367, 16.055], [4.293, 7.43, 13.258], [2.927, 3.792, 18.643], [0.991, 9.449, 16.671], [7.642, 10.081, 18.924], [5.605, 3.692, 11.436], [4.676, 10.362, 14.246], [3.381, 8.628, 16.678], [9.544, 6.447, 20.406]]}, "structure_after_r2SCAN": {"cell_angstrom": [10.5, 10.5, 30.0], "elements": "O Si O Si O O O O O O Si O Si O O O O Si O Si O O O Si O O Si O O O O Si Si Si O O Si O Si O O O O O O O Si Si Si O Si O Si Si O Si O O O O Si O Si Si O O O O O O Si O O Hf O O Hf Hf Hf Hf O Hf O O Hf O Hf Hf Hf Hf O Hf O O O Hf O O Hf Hf O O O O O O O O O O O Hf Hf O O O O O Hf O Hf Hf O Hf Hf O O O Hf O O O O O O O Hf O O O O O O O O O O Pb Th O Pb Pb Pb O Pb O O O O O Th Pb", "tags": "011100111010010010100100011001100000111000110001110100000111101111111011211212222112122221111221122112222122121211212221211211122221121111121211111111111111111111", "positions_angstrom": [[3.092, 1.121, 7.743], [10.415, 6.716, 12.295], [5.422, 5.851, 9.803], [5.692, 9.523, 10.742], [2.183, 6.984, 5.951], [3.866, 6.94, 7.992], [1.696, 2.28, 9.63], [10.382, 7.033, 10.685], [2.835, -0.004, 12.161], [9.058, 6.115, 8.661], [3.404, 10.111, 10.709], [5.565, 9.463, 7.584], [1.804, 0.98, 8.708], [9.483, 5.383, 12.504], [3.583, 2.873, 5.928], [0.832, 9.074, 6.59], [9.778, 2.766, 10.469], [8.568, 6.41, 7.15], [2.182, 10.215, 9.662], [7.041, 9.083, 8.146], [3.903, 4.361, 8.226], [6.264, 9.503, 12.257], [1.005, 6.893, 8.263], [4.42, 4.039, 6.711], [9.868, 6.897, 6.261], [6.827, 5.857, 12.096], [6.671, 2.571, 11.971], [9.535, 0.22, 5.582], [8.294, 2.97, 8.211], [2.288, 1.186, 14.51], [4.246, 8.664, 10.698], [8.001, 0.454, 6.114], [0.483, 0.132, 6.316], [3.167, 1.306, 6.137], [6.786, 10.088, 5.377], [8.024, 4.979, 6.528], [2.454, 5.157, 11.87], [7.71, 5.455, 14.523], [7.976, 5.073, 13.014], [7.524, 7.674, 7.392], [7.779, 2.079, 5.936], [0.487, 0.898, 7.763], [6.87, 9.032, 9.752], [7.756, 3.463, 12.796], [7.997, 10.326, 7.644], [5.934, 3.531, 6.918], [3.774, 6.914, 6.348], [8.31, 3.001, 9.825], [0.763, 3.381, 10.325], [0.58, 4.697, 9.433], [7.532, 3.424, 6.86], [3.653, 5.078, 12.929], [3.947, 5.738, 9.099], [5.308, 9.598, 5.987], [4.627, 8.132, 5.636], [0.841, 7.464, 6.739], [4.285, 0.281, 5.57], [7.397, 1.917, 10.648], [6.108, 1.488, 12.995], [1.487, 6.301, 12.518], [2.981, -0.054, 13.791], [4.343, 5.45, 5.883], [0.014, 6.2, 9.325], [6.305, 4.987, 10.821], [7.668, 4.456, 10.125], [7.153, 10.093, 14.692], [1.552, 3.802, 11.685], [2.935, 5.683, 10.37], [9.955, 7.873, 13.244], [1.712, 0.873, 5.505], [6.088, -0.022, 13.577], [4.838, 0.412, 10.417], [3.648, 2.899, 22.536], [6.102, 8.038, 19.286], [7.526, 6.466, 18.847], [8.849, 8.145, 24.49], [0.164, 7.593, 17.497], [10.146, 2.894, 24.118], [2.234, 8.146, 23.017], [4.898, 2.894, 24.12], [6.369, 9.894, 22.728], [6.218, 1.16, 19.225], [7.638, 8.215, 20.851], [8.898, 6.394, 22.532], [8.84, 9.835, 20.372], [8.848, 1.147, 24.49], [10.145, 6.394, 24.118], [10.147, 9.893, 24.119], [7.483, 1.144, 23.014], [1.078, 4.517, 17.937], [0.93, 2.091, 17.212], [3.399, 2.876, 20.392], [5.352, 9.789, 20.103], [8.898, 9.893, 22.533], [3.6, 8.147, 24.493], [0.331, 0.327, 17.966], [10.175, 8.889, 19.076], [3.599, 4.651, 24.494], [2.233, 4.648, 23.018], [3.129, 6.513, 20.227], [8.926, 8.193, 16.43], [0.79, 4.645, 24.54], [3.599, 1.148, 24.493], [8.849, 4.646, 24.491], [1.12, 6.396, 22.729], [1.502, 6.222, 18.986], [8.899, 2.895, 22.532], [6.042, 8.144, 24.538], [7.647, 1.066, 20.88], [6.371, 2.894, 22.729], [3.932, 8.055, 18.817], [4.897, 9.894, 24.119], [7.49, 9.969, 16.732], [10.338, 3.85, 19.395], [6.041, 1.144, 24.541], [4.192, 1.274, 19.209], [1.12, 2.895, 22.731], [1.12, 9.896, 22.73], [7.484, 4.644, 23.015], [6.098, 0.804, 17.271], [2.232, 1.146, 23.018], [6.416, 4.646, 19.29], [2.352, 10.247, 18.343], [7.483, 8.145, 23.015], [3.352, 9.968, 20.137], [9.209, 0.427, 16.79], [7.565, 2.785, 18.889], [3.648, 9.896, 22.534], [4.896, 6.394, 24.118], [6.369, 6.394, 22.728], [3.649, 6.397, 22.534], [2.569, 4.674, 20.939], [9.877, 5.724, 17.237], [0.791, 8.145, 24.542], [7.869, 4.552, 20.822], [5.153, 6.18, 19.931], [8.96, 2.758, 20.299], [9.983, 0.99, 19.726], [5.335, 3.203, 20.142], [0.791, 1.144, 24.542], [6.224, 8.266, 17.24], [6.041, 4.643, 24.54], [2.413, 8.242, 20.909], [6.095, 4.801, 17.326], [4.431, 6.874, 15.373], [2.443, 9.009, 14.318], [1.891, 6.966, 16.654], [3.338, 1.842, 17.137], [7.561, 6.32, 16.543], [2.401, 1.147, 20.92], [0.615, 2.69, 15.005], [4.071, 4.639, 15.356], [10.261, 9.592, 14.55], [1.877, 4.219, 15.982], [4.14, 7.362, 13.222], [2.817, 3.602, 18.56], [0.887, 9.303, 16.576], [7.546, 9.893, 18.848], [5.568, 3.628, 11.38], [4.588, 10.295, 14.202], [3.312, 8.488, 16.62], [9.428, 6.257, 20.314]]}, "run_times": ["melt and quench of 2 cells with the learned potential PET-MAD, 64 runs (162 atoms): 2,107 to 6,017 s each on 4 vCPUs (AMD EPYC, Intel Xeon).", "r²SCAN relaxation, 128 runs (162 atoms): 150 to 1,161 s each on 16 vCPUs (AMD EPYC, Intel Xeon).", "HSE06 single point, 4 runs (162 atoms): 513 to 1,019 s each on 16 vCPUs (AMD EPYC, Intel Xeon)."]}